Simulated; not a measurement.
{"formula": "Sr5V3O12Cl", "space_group": "P6_3/m", "property": "relaxed structure and formation energy", "method": {"name": "r²SCAN", "program": "dft", "known_error": "On oxides and halides in our tests, it missed measured formation enthalpies by 0.07 eV per atom and volumes by 1% on average. Its competing phases and elements may have used any of our builds. Put on one zero, their energies agreed within 0.13 meV per atom in nine of ten, but about one magnetic run in fifty ended in another state."}, "notes": ["The hull is built from a list of measured and predicted phases of these elements, in the same method. Most of those were relaxed by a learned potential and then loosely by DFT, which in a few left the potential's cell as it was.", "In our tests the cohesive energies of 22 transition metals missed by 0.4 eV per atom on average, and a compound carries its elements' errors in proportion.", "A label such as Sr1 counts that element's sites, in the structure's order.", "The formation energy is relative to fcc Sr (ferromagnetic in r²SCAN, unlike the real metal; the moments lower that metal by about 8 meV per Sr atom), bcc V, O₂ molecules and Cl₂ molecules.", "Our list of phases has no other structure of this formula, so none was compared.", "In our tests on thirteen oxides of pentavalent V, the gap in r²SCAN was from 13% narrower than the measured one to 30% wider, and more often wider."], "values": {"formation_energy_eV_per_atom": -3.138, "energy_above_hull_meV_per_atom": 0, "cohesive_energy_eV_per_atom": 5.92, "band_gap_eV": 4.37, "gap_is_direct": false, "least_direct_gap_eV": 4.39, "density_g_per_cm3": 4.12, "volume_Å3_per_atom": 15.72, "magnetic_order": "none", "dimensions_of_bonding": 3, "is_polar": false, "nearest_neighbours_Å": {"V–O": 1.7, "Sr–O": 2.45, "Sr–Cl": 3.16}, "neighbours": {"Sr1": "9 O (3 at 2.55, 3 at 2.60 and 3 at 2.94 Å)", "Sr2": "6 O (5 at 2.45 to 2.67 and 1 at 3.02 Å) and 2 Cl at 3.16 Å", "V": "4 O (2 at 1.70, 1 at 1.71 and 1 at 1.72 Å) [VO₄ tetrahedron, angles 106 to 113°]", "O1": "1 V at 1.72 Å and 3 Sr (1 at 2.45 and 2 at 2.60 Å)", "O2": "1 V at 1.71 Å and 3 Sr (2 at 2.55 and 1 at 3.02 Å)", "O3": "1 V at 1.70 Å and 3 Sr (1 at 2.50, 1 at 2.67 and 1 at 2.94 Å)", "Cl": "6 Sr at 3.16 Å"}, "shortest_distances_of_other_pairs_Å": {"Sr–V": 3.32, "Sr–Sr": 3.6}, "lowest_mixture_of_other_formulas": [{"formula": "Sr3V2O8", "space_group": "R-3m", "share_of_atoms": 0.619, "formation_energy_eV_per_atom": -3.125, "structure_is_from": "the Materials Project"}, {"formula": "Sr2VO4Cl", "space_group": "Pbcm", "share_of_atoms": 0.381, "formation_energy_eV_per_atom": -3.121, "structure_is_from": "the Materials Project"}], "energy_above_that_mixture_meV_per_atom": -14}, "measured": ["Measured at an unlisted temperature: a = 10.207 Å and c = 7.307 Å (Solid State Sciences 8, 64, 2006; COD 1528343). The relaxed volume is 0.2% larger. In the measured cell, the relaxed fractional coordinates put every atom within 0.08 Å of its measured place.", "Measured: volume 15.70 Å³/atom (diffraction)."], "structure": {"cell": {"a": 10.236, "c": 7.278}, "sites": [["Sr", "4f", "1/3", "2/3", -0.0024], ["Sr", "6h", 0.2516, -0.0007, 0.25], ["V", "6h", 0.0337, 0.6267, 0.25], ["O", "6h", 0.1298, 0.5287, 0.25], ["O", "6h", 0.4884, 0.3301, 0.25], ["O", "12i", 0.0956, 0.7424, 0.0637], ["Cl", "2b", 0, 0, 0]], "relaxed_in": "r²SCAN", "before_relaxation": {"source": "a measured one from the Crystallography Open Database", "space_group": "P6_3/m", "cell": {"a": 10.207, "c": 7.307}, "sites": [["Sr", "4f", "1/3", "2/3", 0.0005], ["Sr", "6h", 0.2527, 0.003, 0.25], ["V", "6h", 0.0316, 0.6256, 0.25], ["O", "6h", 0.1265, 0.5281, 0.25], ["O", "6h", 0.4927, 0.3284, 0.25], ["O", "12i", 0.0934, 0.7466, 0.0711], ["Cl", "2b", 0, 0, 0]]}}, "notes_on_the_results": {"notes": ["DFT reaches this structure both by itself and after a learned potential has taken the relaxation's first steps. No distortion of lower symmetry was looked for, except any that an order of spins or orbitals brings, so the crystal may be unstable against one.", "Through its 9 O, Sr1 shares faces with 2 Sr, edges with 6 Sr and 3 V, and corners with 3 V. Through its 6 O and 2 Cl, Sr2 shares edges with 10 Sr and 1 V, and corners with 2 Sr and 4 V. Through its 4 O, V shares edges with 3 Sr, and corners with 6 Sr.", "The relaxed crystal is itself among the listed phases, one from the Materials Project, and the Materials Project or the COD lists a sample in its space group.", "No moments survive from a start with parallel spins.", "The band gap is indirect, from M to a point near k = (0, 0, 0.22). The least direct gap lies at Γ. Here k is in the reciprocal axes of the conventional cell."]}, "run_times": {"relaxation_and_ground_state": ["The learned potential PET-OMat, first guess at the structure, which DFT may not use (42 atoms): 13 s on 4 vCPUs (AMD EPYC).", "r²SCAN single point, 3 runs (42 atoms): from 14 s (80 k-points) to 19 s (36 k-points, spin-polarised) on 16 vCPUs (AMD EPYC), summing to 52 s.", "r²SCAN relaxation, 2 runs (42 atoms): 13 s (12 k-points, 5 steps) and 24 s (36 k-points, 7 steps) on 16 vCPUs (AMD EPYC).", "r²SCAN single point with band energies, 2 runs (42 atoms, 36 k-points): 21 s (bands at 28 k-points) and 23 s (bands at 29 k-points) on 16 vCPUs (AMD EPYC).", "Together these used 36 vCPU-minutes."]}}